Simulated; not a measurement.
{"formula": "Ca2YOsO6", "space_group": "P2_1/c", "property": "refractive index and optical absorption", "method": {"name": "r²SCAN by independent particles, moved to HSE06's gap, without excitons, local fields, phonons or spin–orbit coupling", "program": "dft", "known_error": "We have no test on magnets, and in our tests on 54 other crystals with direct gaps over 1.2 eV, it missed the refractive index measured below the gap by 3% on average."}, "notes": ["In a magnet one shift for all transitions is crude, and those within an ion's own shell, which colour many such crystals, are missing. If p, d or f levels of Os form a band edge, spin–orbit coupling mixes them, which can brighten a weak or forbidden transition, though not one that parity forbids, and can shrink the spread between polarisations.", "Spin–orbit coupling, which is left out, may change the gap and this spectrum.", "The onsets share the error of HSE06's gap. In our one test on a magnet of a 4d or 5d metal HSE06's gap was about 2 eV wider than the measured one, and in 44 magnetic insulators of 3d metals it missed by 0.7 eV on average.", "Coordinates of k are in the reciprocal axes of the conventional cell.", "The remaining notes are on the crystal's structure and ground state.", "A non-collinear magnetic order, of which none was calculated, may be lower.", "With spin–orbit coupling a gap in r²SCAN is usually too narrow, so it needn't be nearer the real one than the gap without.", "The magnetic orders were compared without spin–orbit coupling, which is strong on Os, and can change which is lowest.", "r²SCAN can choose the wrong magnetic order, or give one to a crystal that really has none."], "caution": "The crystal's structure or ground state is in some doubt; see the notes after the results.", "structure": {"cell": {"a": 5.556, "b": 5.78, "c": 9.696, "beta": 124.5}, "sites": [["Ca", "4e", 0.2653, 0.0562, 0.7488], ["Y", "2a", 0, 0, 0], ["Os", "2d", 0.5, 0, 0.5], ["O", "4e", 0.1576, 0.0452, 0.2681], ["O", "4e", 0.2683, 0.6856, 0.0544], ["O", "4e", 0.3836, 0.2169, 0.0623]], "relaxed_in": "r²SCAN", "starting_structure": "a calculated one from the Alexandria database"}, "values": {"refractive_index_at_long_wavelengths": 2.12, "electronic_permittivity": 4.52, "refractive_index_at_589_nm": 2.23, "refractive_index_at_589_nm_by_polarisation": {"at 22° from a": 2.2, "along b": 2.22, "at 12° from c": 2.26}, "birefringence_at_long_wavelengths": 0.032, "birefringence_at_589_nm": 0.067, "abbe_number": null, "onset_of_direct_absorption_at_1_per_μm_eV": 2.84, "onset_above_band_gap_eV": 0.48, "onset_of_direct_absorption_at_10_per_μm_eV": 3.02, "direct_absorption_at_589_nm_per_μm": 0, "efficiency_of_an_ideal_solar_cell_0.5_μm_thick_by_direct_absorption_percent": 5.3}, "ground_state": {"method": "r²SCAN", "program": "dft", "energy_above_hull_meV_per_atom": 4, "magnetic_order": "antiferromagnetic"}, "notes_on_the_results": {"notes": ["Every transition is moved up by 1.25 eV, which makes the least direct gap 2.62 eV, as in HSE06. The band gap in HSE06 is 2.37 eV, and without phonons nothing is absorbed between the two.", "The transition across r²SCAN's least direct gap, at the zone-boundary point k = (0, 0, 0.5), is weak: its Kane energy 2|p|²/m is 0.01 eV, as a mean over polarisations. The first transition at that point whose mean Kane energy is 1 eV or more lies 1.86 eV higher.", "Some polarisation reaches 1 per μm at 2.77 eV, and at 2.90 eV all of them do, a spread of 0.13 eV. The first polarisation lies at 21° from c and the last at 17° from a, 86° apart.", "Up to 10 eV, the mean ε₂, smoothed by 0.1 eV, has peaks of 3.3 at 3.2 eV, 5.9 at 5.2 eV and 6.0 at 9.5 eV.", "The mean index rises by 0.1225 from 656 to 486 nm, for an Abbe number of 10.0, which doesn't count, since the crystal absorbs at or near those wavelengths.", "Sunlight (AM1.5G) offers 7.9 mA/cm² above the band gap of 2.37 eV, of which a film 500 nm thick on a mirror, with no reflection at its front, absorbs 2.8 by direct transitions. With only the radiative loss of a perfect absorber with that gap, a film's efficiency would be 5.3%.", "The remaining notes are on the crystal's structure and ground state.", "Without a U, the gap in r²SCAN of a compound with moments on an open d shell can be several times too narrow."]}, "run_times": {"this_property": ["HSE06 single point with band energies (20 atoms, 36 k-points, bands at 9 k-points, spin-polarised): 74 s on 16 vCPUs (Intel Xeon).", "r²SCAN single point with independent-particle optics (20 atoms, 150 k-points, 75-point k-mesh for the optics, 180 bands, k·p interpolation between the k-points, spin-polarised): 58 s on 16 vCPUs (AMD EPYC).", "r²SCAN single point with independent-particle optics (20 atoms, 150 k-points, 1 k-point for the optics, 66 empty bands, spin-polarised): 54 s on 16 vCPUs (AMD EPYC).", "Together these used 50 vCPU-minutes."]}}